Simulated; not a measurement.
{"formula": "NiPd3O6", "space_group": "Cmmm", "property": "altermagnetism and spin splitting", "method": {"name": "r²SCAN+U (U = 2.4 eV on Ni)", "program": "dft", "known_error": "Its classing of a given order agreed with a second analysis for all 137 antiferromagnets in our tests, so it is as sure as the calculated order and structure."}, "notes": ["The remaining notes are on the crystal's structure and ground state.", "In our tests on oxides of divalent Mn or Ni, the gap in r²SCAN with a U was mostly too narrow, by up to 1.8 eV.", "r²SCAN+U can choose the wrong magnetic order, or give one to a crystal that really has none."], "values": {"is_altermagnet": false, "largest_spin_moment_within_a_sphere_μB": 1.72}, "structure": {"cell": {"a": 7.149, "b": 9.861, "c": 3.096}, "sites": [["Ni", "2a", 0, 0, 0], ["Pd", "2b", 0.5, 0, 0], ["Pd", "4f", 0.25, 0.25, 0.5], ["O", "4j", 0, 0.1474, 0.5], ["O", "8p", 0.2079, 0.3735, 0]], "relaxed_in": "r²SCAN+U (U = 2.4 eV on Ni)", "starting_structure": "a calculated one from the Alexandria database"}, "ground_state": {"method": "r²SCAN+U", "program": "dft", "energy_above_hull_meV_per_atom": 0, "magnetic_order": "antiferromagnetic"}, "notes_on_the_results": {"notes": ["In the calculated order, spins are opposed in all of the Ni–Ni pairs at 3.10 Å. The real crystal's pattern can be another.", "It isn't an altermagnet, since a translation takes one spin's atoms to the other's, which makes the two spins' bands the same at every k-point. None of the orders that were searched is one."]}}